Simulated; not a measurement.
{"formula": "Na2ZrSi4O11", "space_group": "C2/c", "property": "band gap under pressure", "method": {"name": "r²SCAN, from cells of slightly less and more volume with the shape and atoms relaxed, at 0 K", "program": "dft", "known_error": "In our tests of r²SCAN on nine mostly stiff crystals without moments, the gap's dE/d ln V was on average 1.0 eV from the measured one and its dE/dP 7 meV per GPa, though a soft crystal's error per GPa can be many times that."}, "notes": ["The remaining notes are on the crystal's structure and ground state.", "The gap in r²SCAN is typically 20 to 30% too narrow, by our tests."], "caution": "Some of these results are doubtful; see the notes after them.", "values": {"gap_slope_with_pressure_meV_per_GPa": 41.0, "gap_slope_with_log_volume_eV": -3.78, "least_direct_gap_slope_with_log_volume_eV": -3.68, "hydrostatic_bulk_modulus_GPa": 92.0}, "structure": {"cell": {"a": 11.061, "b": 10.128, "c": 8.582, "beta": 100.43}, "sites": [["Na", "4e", 0, 0.5752, 0.25], ["Na", "4e", 0, 0.8928, 0.25], ["Zr", "4c", 0.25, 0.25, 0], ["Si", "8f", 0.0503, 0.2837, 0.4279], ["Si", "8f", 0.2356, 0.0711, 0.3607], ["O", "4e", 0, 0.3402, 0.25], ["O", "8f", 0.0553, 0.2691, 0.9678], ["O", "8f", 0.1162, 0.1419, 0.4162], ["O", "8f", 0.1428, 0.4, 0.5043], ["O", "8f", 0.2102, 0.0845, 0.8528], ["O", "8f", 0.2393, 0.3665, 0.8019]], "relaxed_in": "r²SCAN", "starting_structure": "a measured one from the Crystallography Open Database"}, "ground_state": {"method": "r²SCAN", "program": "dft", "energy_above_hull_meV_per_atom": 0, "band_gap_eV": 5.29, "magnetic_order": "none"}, "notes_on_the_results": {"notes": ["With 2% less and more volume (steps of 0.02 in ln V), and the shape and atoms relaxed, the pressure changes by +1.84 and −1.84 GPa, which is a bulk modulus of 92.0 GPa. Each 1% of volume changes a by 0.31%, b by 0.19% and c by 0.51%, and the angles too.", "The r²SCAN gap changes by +77 meV when squeezed and by −74 meV when stretched, so dE/d ln V is −3.78 eV and dE/dP is 41.0 meV per GPa.", "The least direct gap changes by +73 meV when squeezed and by −74 meV when stretched, so its dE/d ln V is −3.68 eV and its dE/dP is 39.9 meV per GPa.", "Its elastic constants didn't settle whether the structure is mechanically stable, and these results are for it with its symmetry kept."]}, "run_times": {"this_property": ["r²SCAN relaxation in a fixed cell, 9 runs (36 atoms, 100 k-points): from 32 s (4 steps) to 82 s (5 steps) on 16 vCPUs, summing to 7.0 min.", "r²SCAN single point with band energies, 3 runs (36 atoms, bands at 51 k-points): from 10 s (24 k-points) to 25 s (18 k-points) on 16 vCPUs, summing to 53 s.", "Together these used 2.1 vCPU-hours."]}}